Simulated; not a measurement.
{"material": "amorphous Si₀.₉Hf₀.₁O₂ on InGaP₂", "family": "amorphous insulators on silicon, germanium and other cubic channels", "design": {"channel": "InGaP2", "host": "Si", "guest": "Hf", "share": 0.1, "nitrogen": 0}, "what": "one cell of amorphous Si₀.₉Hf₀.₁O₂", "formula": "Hf4O76Si34", "method": "Quenched from the melt with the learned potential PET-MAD, which also gave the vibrations, and relaxed with its cell in r²SCAN (our DFT code). The gap with vibrations is from one snapshot, so its difference from the gap at rest is noisy. A gap is at Γ. It passes over one filled level for every 20 anions, and up to as many empty ones that are spread over fewer than ten atoms. The optical permittivity is from r²SCAN in VASP.", "check_against_measurements": {"summary": "This method failed its check, against internal photoemission from one group on 12 channels and photoemission from seven groups on silicon. Between channels, a change in the insulator's conduction edge over the channel's valence edge was 0.68 eV off (root mean square), where 0.5 was allowed and predicting no change gives 0.70. A change of insulator was 0.69 eV off for electrons, against 0.64, and 0.87 for holes, against 0.92. Without silica, both were about twice as far off as predicting no change. Against internal photoemission, the conduction edges of insulators other than silica lay 0.5 eV too low on silicon, on average, and 0.5 eV too high on germanium. Barriers for holes were 0.7 eV too high on average, and Al₂O₃'s and HfO₂'s on silicon 0.9 to 2.3 eV too high. Nine of the alloy channels weren't compared, SiGe among them. The channel's gap, which the barrier for electrons subtracts, is unchecked, as are the density, the permittivity and the bonds.", "properties": {}}, "caveats": ["By our own rule, a cell is partly crystallised if its cations' strongest Bragg peak is over half a perfect crystal's. Glassy ones have 0.15 to 0.4 of it, and some lie between.", "The hybrid's gaps of these glasses can miss those of real films by about 2 eV either way. Silica's is 9.9 eV against a measured 8.9 (Afanas'ev and Stesmans, 2000)."], "quench_ps": 13.8, "partly_crystallised": false, "density_g_cm3": 2.942, "optical_permittivity_zz": 2.335, "gap_ev": {"r2scan": 5.562, "hse06": 6.714, "dielectric_dependent_pbe0": 9.304, "dielectric_dependent_pbe0_with_vibrations": 8.87}, "cations": {"Hf": {"anions_around": 5.5, "median_bond_angstrom": 2.01}, "Si": {"anions_around": 4.0, "median_bond_angstrom": 1.621}}, "largest_force_left_ev_angstrom": 0.026, "structure_from_learned_potential": {"lattice_angstrom": [[11.729, 0.0, 0.0], [0.0, 11.729, 0.0], [0.0, 0.0, 11.729]], "sites_fractional": [["Si", 0.6572, 0.334, 0.2465], ["Si", 0.6411, 0.8731, 0.1563], ["Si", 0.7995, 0.28, 0.6044], ["Hf", 0.0834, 0.3482, 0.5487], ["Si", 0.7091, 0.9881, 0.8182], ["O", 0.4813, 0.4137, 0.5635], ["O", 0.9856, 0.9332, 0.2436], ["O", 0.4948, 0.0933, 0.6818], ["Si", 0.9424, 0.6367, 0.9132], ["O", 0.1872, 0.9501, 0.9467], ["O", 0.6059, 0.5992, 0.5832], ["O", 0.1818, 0.4948, 0.4858], ["Si", 0.8076, 0.5482, 0.2915], ["O", 0.9571, 0.7516, 0.4208], ["O", 0.5611, 0.8802, 0.2682], ["O", 0.1285, 0.1302, 0.8206], ["O", 0.3837, 0.8295, 0.3887], ["O", 0.4889, 0.1087, 0.9331], ["O", 0.2947, 0.554, 0.8892], ["Hf", 0.1479, 0.7988, 0.702], ["O", 0.2214, 0.6661, 0.3787], ["Si", 0.0379, 0.5356, 0.7065], ["Hf", 0.0403, 0.6076, 0.4289], ["Si", 0.4737, 0.0379, 0.0526], ["O", 0.9518, 0.8718, 0.0348], ["O", 0.0341, 0.616, 0.0138], ["O", 0.6382, 0.7534, 0.0848], ["O", 0.6549, 0.5315, 0.0333], ["O", 0.0007, 0.1966, 0.2396], ["Si", 0.3017, 0.4709, 0.1722], ["O", 0.8637, 0.0594, 0.0941], ["Si", 0.2587, 0.7951, 0.4296], ["Si", 0.5677, 0.3288, 0.4956], ["O", 0.7847, 0.7422, 0.5619], ["O", 0.9443, 0.1007, 0.6644], ["O", 0.7629, 0.4252, 0.2472], ["O", 0.1596, 0.8703, 0.3726], ["Si", 0.6823, 0.6766, 0.4981], ["O", 0.8681, 0.9476, 0.5048], ["Si", 0.2543, 0.8812, 0.0466], ["O", 0.5816, 0.3544, 0.3594], ["Si", 0.9266, 0.8771, 0.899], ["O", 0.7693, 0.1522, 0.5547], ["Si", 0.5991, 0.4078, 0.0068], ["Si", 0.1335, 0.6574, 0.099], ["O", 0.5248, 0.9814, 0.4768], ["O", 0.1406, 0.9985, 0.6374], ["O", 0.3852, 0.9282, 0.0425], ["O", 0.0964, 0.4134, 0.7051], ["Si", 0.1158, 0.1935, 0.3166], ["Si", 0.3017, 0.2028, 0.1245], ["O", 0.308, 0.3415, 0.1249], ["O", 0.6668, 0.3295, 0.9179], ["O", 0.1822, 0.5386, 0.1511], ["O", 0.2399, 0.792, 0.5632], ["O", 0.774, 0.8856, 0.1913], ["Si", 0.9002, 0.8136, 0.5304], ["O", 0.7284, 0.1171, 0.8637], ["O", 0.422, 0.1327, 0.1407], ["O", 0.4789, 0.43, 0.9446], ["O", 0.7958, 0.6322, 0.1833], ["O", 0.6894, 0.3489, 0.5572], ["O", 0.9455, 0.5446, 0.8114], ["O", 0.7264, 0.2163, 0.2297], ["O", 0.3267, 0.4717, 0.3077], ["O", 0.3996, 0.5941, 0.4798], ["O", 0.8042, 0.2875, 0.7442], ["O", 0.1671, 0.2115, 0.5992], ["Si", 0.5164, 0.868, 0.3975], ["Si", 0.3596, 0.6553, 0.8114], ["Si", 0.4641, 0.0854, 0.5463], ["O", 0.0825, 0.7316, 0.2064], ["O", 0.1302, 0.6362, 0.7179], ["O", 0.2944, 0.7729, 0.793], ["O", 0.9932, 0.8103, 0.6293], ["O", 0.7323, 0.5965, 0.3966], ["O", 0.4107, 0.5942, 0.6976], ["Si", 0.7238, 0.6452, 0.0659], ["Si", 0.0525, 0.0558, 0.7335], ["Si", 0.4102, 0.5469, 0.9688], ["Si", 0.4722, 0.0455, 0.8096], ["O", 0.3279, 0.0661, 0.5264], ["O", 0.3936, 0.5501, 0.1058], ["O", 0.8166, 0.6586, 0.9643], ["O", 0.3332, 0.035, 0.8117], ["O", 0.8642, 0.2636, 0.9757], ["O", 0.5751, 0.9499, 0.8212], ["O", 0.2548, 0.1609, 0.9999], ["O", 0.228, 0.744, 0.04], ["O", 0.5105, 0.2039, 0.4968], ["O", 0.1989, 0.9214, 0.1658], ["Si", 0.8341, 0.0412, 0.5996], ["Si", 0.2891, 0.546, 0.416], ["Hf", 0.8687, 0.2139, 0.1398], ["Si", 0.4769, 0.5505, 0.5869], ["O", 0.1276, 0.0925, 0.416], ["O", 0.5938, 0.7702, 0.4515], ["O", 0.0037, 0.9563, 0.816], ["O", 0.2204, 0.1684, 0.2286], ["O", 0.918, 0.3191, 0.5495], ["O", 0.5813, 0.351, 0.132], ["O", 0.4655, 0.6602, 0.9073], ["Si", 0.1931, 0.092, 0.5386], ["Si", 0.1039, 0.8644, 0.2476], ["O", 0.7529, 0.9759, 0.6886], ["O", 0.9768, 0.7571, 0.853], ["Si", 0.2294, 0.0734, 0.8969], ["O", 0.7915, 0.902, 0.8891], ["Si", 0.7708, 0.25, 0.8738], ["Si", 0.8918, 0.936, 0.1429], ["O", 0.9398, 0.529, 0.3257], ["O", 0.9829, 0.5498, 0.5755], ["O", 0.5962, 0.982, 0.0826], ["O", 0.1229, 0.3116, 0.3831]]}, "structure_after_r2scan": {"lattice_angstrom": [[11.546, 0.046, 0.05], [0.046, 12.167, -0.327], [0.05, -0.327, 11.601]], "sites_fractional": [["Si", 0.657, 0.344, 0.2447], ["Si", 0.639, 0.8678, 0.1573], ["Si", 0.802, 0.2692, 0.597], ["Hf", 0.0835, 0.3548, 0.5433], ["Si", 0.7038, 0.988, 0.8035], ["O", 0.4876, 0.421, 0.5635], ["O", 0.9847, 0.9334, 0.2402], ["O", 0.4852, 0.0916, 0.6862], ["Si", 0.943, 0.6418, 0.9146], ["O", 0.1824, 0.9561, 0.9688], ["O", 0.6015, 0.612, 0.5906], ["O", 0.1751, 0.5026, 0.4853], ["Si", 0.8059, 0.5572, 0.3008], ["O", 0.9299, 0.7448, 0.3968], ["O", 0.5619, 0.8753, 0.2738], ["O", 0.1221, 0.1126, 0.8298], ["O", 0.3759, 0.8341, 0.3939], ["O", 0.4907, 0.0987, 0.9341], ["O", 0.296, 0.554, 0.8962], ["Hf", 0.1424, 0.7821, 0.7145], ["O", 0.2138, 0.6731, 0.3946], ["Si", 0.039, 0.5263, 0.7142], ["Hf", 0.0303, 0.6193, 0.4559], ["Si", 0.4794, 0.0394, 0.0568], ["O", 0.9544, 0.8776, 0.0196], ["O", 0.0439, 0.636, 0.0073], ["O", 0.6324, 0.7459, 0.0905], ["O", 0.6667, 0.5297, 0.0293], ["O", 0.0096, 0.1949, 0.2233], ["Si", 0.3038, 0.4764, 0.1659], ["O", 0.855, 0.0518, 0.0972], ["Si", 0.252, 0.8007, 0.4442], ["Si", 0.565, 0.3257, 0.4951], ["O", 0.7801, 0.7546, 0.5705], ["O", 0.9288, 0.0859, 0.6946], ["O", 0.7535, 0.4386, 0.261], ["O", 0.1465, 0.8698, 0.3915], ["Si", 0.6735, 0.6899, 0.5071], ["O", 0.8913, 0.94, 0.5171], ["Si", 0.2567, 0.8883, 0.0615], ["O", 0.574, 0.3431, 0.3575], ["Si", 0.932, 0.873, 0.8827], ["O", 0.7866, 0.1432, 0.5399], ["Si", 0.6061, 0.4107, 0.0058], ["Si", 0.1441, 0.6683, 0.098], ["O", 0.5222, 0.9893, 0.475], ["O", 0.1306, 0.0128, 0.6152], ["O", 0.3863, 0.9374, 0.052], ["O", 0.1039, 0.4113, 0.7081], ["Si", 0.1206, 0.1976, 0.3078], ["Si", 0.3126, 0.2127, 0.1216], ["O", 0.3105, 0.3474, 0.1196], ["O", 0.6772, 0.3225, 0.9258], ["O", 0.1891, 0.5496, 0.1386], ["O", 0.2456, 0.802, 0.581], ["O", 0.7764, 0.8773, 0.1822], ["Si", 0.8986, 0.8069, 0.5181], ["O", 0.7193, 0.1126, 0.8568], ["O", 0.435, 0.1449, 0.1395], ["O", 0.4899, 0.4341, 0.9343], ["O", 0.799, 0.6299, 0.1881], ["O", 0.6918, 0.3353, 0.5511], ["O", 0.9462, 0.5397, 0.8215], ["O", 0.7327, 0.234, 0.2149], ["O", 0.3187, 0.4829, 0.3035], ["O", 0.3989, 0.5931, 0.4808], ["O", 0.7986, 0.2742, 0.7379], ["O", 0.1625, 0.2207, 0.5917], ["Si", 0.5106, 0.8717, 0.4033], ["Si", 0.3566, 0.6515, 0.8196], ["Si", 0.4591, 0.0912, 0.5478], ["O", 0.0887, 0.7391, 0.2082], ["O", 0.1315, 0.6257, 0.7211], ["O", 0.2864, 0.7639, 0.8074], ["O", 0.0098, 0.7618, 0.5902], ["O", 0.7214, 0.6121, 0.4002], ["O", 0.4026, 0.5915, 0.7], ["Si", 0.7255, 0.6442, 0.072], ["Si", 0.0544, 0.0448, 0.7294], ["Si", 0.4183, 0.5462, 0.9675], ["Si", 0.4673, 0.0365, 0.8086], ["O", 0.3233, 0.0749, 0.5199], ["O", 0.4049, 0.547, 0.1066], ["O", 0.8185, 0.6695, 0.9712], ["O", 0.3279, 0.017, 0.8168], ["O", 0.8764, 0.2411, 0.9605], ["O", 0.5713, 0.943, 0.8127], ["O", 0.2616, 0.1632, 0.9982], ["O", 0.2391, 0.7543, 0.0456], ["O", 0.5051, 0.2078, 0.5084], ["O", 0.2062, 0.9223, 0.1883], ["Si", 0.8342, 0.037, 0.5994], ["Si", 0.2824, 0.5546, 0.4178], ["Hf", 0.8748, 0.2043, 0.1261], ["Si", 0.4763, 0.5533, 0.5877], ["O", 0.1262, 0.0996, 0.4011], ["O", 0.5832, 0.7812, 0.4672], ["O", 0.0288, 0.9251, 0.7905], ["O", 0.2339, 0.1776, 0.2264], ["O", 0.9213, 0.3117, 0.548], ["O", 0.5787, 0.3655, 0.1322], ["O", 0.4688, 0.6568, 0.9099], ["Si", 0.1866, 0.1033, 0.5278], ["Si", 0.1029, 0.8662, 0.2593], ["O", 0.7302, 0.9821, 0.6672], ["O", 0.9703, 0.7494, 0.8378], ["Si", 0.227, 0.0654, 0.9064], ["O", 0.8015, 0.91, 0.8601], ["Si", 0.772, 0.2377, 0.8675], ["Si", 0.8921, 0.9337, 0.1373], ["O", 0.9371, 0.5348, 0.3435], ["O", 0.9754, 0.5341, 0.5872], ["O", 0.5981, 0.9751, 0.0879], ["O", 0.1235, 0.3136, 0.3774]]}, "run_times": ["r²SCAN and HSE06 on the channel's crystal in our DFT code (8 atoms): 85 s on 16 vCPUs (Intel Xeon).", "melt, quench and vibrations of the glass with PET-MAD, 6 runs (114 atoms): 2,569 to 2,647 s each on 4 vCPUs (AMD EPYC).", "r²SCAN relaxation of the glass in our DFT code, 6 runs (114 atoms): 123 to 323 s each on 16 vCPUs (AMD EPYC, Intel Xeon).", "levels of the glass in our DFT code, once with HSE06 and twice with dielectric-dependent PBE0, 6 runs (114 atoms): 223 to 369 s each on 16 vCPUs (AMD EPYC, Intel Xeon).", "melt and quench of the insulator on the channel with PET-MAD, 10 runs (244 atoms): 662 to 1,452 s each on 16 vCPUs (AMD EPYC, Intel Xeon).", "r²SCAN relaxation of the stack in our DFT code, 10 runs (244 atoms): 157 to 298 s each on 16 vCPUs (AMD EPYC)."]}